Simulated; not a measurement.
{"subject": "A step of wet etching: the Si–Si bond of SiH(GeH₃)(SiH₃)–SiH₃, attacked in water by F⁻, with 3 further water molecules", "context": "The cluster is a free molecule that stands for one site of SiGe, with no lattice to hold it. The etchant is met in ammonium fluoride and buffered HF. Clusters and etchants are crossed systematically, so this needn't be a workable etch, and one step's rate isn't a film's etch rate.", "cluster_smiles": "[SiH3][SiH:1]([GeH3])[SiH3:2]", "etchant_smiles": "[F-:3]", "numbered_atoms": "1 is the centre, 2 leaves it, and 3 or an atom like it attacks. Protons on N, O, S and halogens are free to move, so the names are of the starting forms.", "total_charge": -1, "method": {"search": "A learned potential (OrbMol-v2), with a correction for the solvent that we fitted to DFT, searched at random for the complexes, intermediates and saddles, with protons passing directly or by way of the other molecules. It kept only paths on which the named etchant breaks the named bond, though a water may bind the centre too, and which leave the cluster's other bonds whole. So an attack by another of the molecules, on another bond or on a capping group may be faster. Most of that search ran on a quicker network that we taught to copy the potential, which then refined the lowest. All structures are closed shells, so no path by way of radicals, or of the solid's own electrons and holes, was searched.", "structures_and_vibrations": "B3LYP-D4 in PySCF, in a C-PCM continuum of water with SMD's radii (but at least 2 Å for metals), then converged the lowest candidates, followed each saddle downhill to both its ends by relaxations in short steps, and gave the vibrations, by differences of its forces. Its basis is def2-SVP on H to F, and def2-TZVP on heavier atoms without the main groups' f functions, with diffuse functions on N, chalcogens and halogens. Every structure, vibration and energy here is from DFT or beyond. ", "energies": "Final energies are single points by PySCF, in the def2-TZVPD basis with density fitting, in SMD's continuum of water at 25 °C, with SMD18's radii for Br and I and at least 2 Å for each metal. Elements past Kr have def2's scalar-relativistic core potentials, and there is no other relativity, no spin–orbit coupling and no counterpoise correction. The second continuum is C-PCM, with 1.2 times the van der Waals radii (1.32 Å for H, and at least 2.4 Å for metals) and no surface tensions. The values in a vacuum are on the same structures. There most ions with two or more negative charges don't bind their last electrons, which only the basis holds in. CCSD(T) is a composite estimate of its basis limit in a vacuum, with ωB97M-V's solvation energy added: Hartree–Fock in quadruple zeta, MP2's correlation extrapolated from triple and quadruple zeta (both by PySCF), and Psi4's DLPNO-CCSD(T) less its local MP2 in triple zeta, with its normal cut-offs, but for a tight one on pairs and looser ones on triples. The bases are jun-cc-pV(n+d)Z for H, B to F and Al to Cl, cc-pwCVnZ for the d block, and aug-cc-pwCVnZ less its highest diffuse shell for the heavier p block, with core potentials from Cu on. The d block's outer cores and the heavier p block's d shells are correlated, and other cores are frozen. On 14 small reactions of ours, the local approximation was 0.014 eV (0.6% of their mean size) from canonical CCSD(T) on average, and at most 0.04 eV (3%), and bound every complex a little too weakly.", "charges_and_bond_orders": "Charges, Wiberg's bond orders (both in intrinsic atomic orbitals) and frontier levels are ωB97M-V's in SMD. Atoms are numbered by their lines in that point's own structure, and angles are in degrees.", "free_energies": "A free energy adds to each method's energy the zero-point and thermal terms of a rigid rotor and harmonic oscillator, with Grimme's free-rotor entropy for soft modes, at 1 mol/L. Each state is the lowest arrangement that was found for it, with no symmetry number or entropy of conformers, so values are for one bond. Changes of conformer and of hydrogen bonds, the moves of protons away from an intermediate's centre or within the reactants' and products' complexes, and a metal's uptake of water are all taken to be fast.", "barriers_and_rates": "The barrier is the largest rise in free energy along the path, from the separate reactants, their complex, or any intermediate that is reached before that rise's top. B3LYP-D4, with estimated thermal terms, judges which minima off the path are so reached. But where such a minimum seemed deep enough to raise the barrier, and its way in lay within about 30 kJ/mol of that top, ωB97M-V at 25 °C settles it for all methods. Every method's barrier is along the path that is lowest by ωB97M-V, which needn't be its own lowest. Rates are Eyring's, with no tunnelling or recrossing. The continuum is that of pure water at 25 °C at every temperature, which is a rough stand-in for a hot or concentrated bath, and its own entropy is counted in the energy. Bringing molecules together costs a gas's entropy here, so a barrier from the separate reactants probably grows too fast with temperature, by roughly 15 kJ/mol in 100 K, and these rates give no reliable activation energy."}, "known_errors": "These calculations missed their check against measurements, in every method. On 31 measured rates of molecules in water, ωB97M-V's barriers are 13 kJ/mol (17%) off on average, which is over a hundredfold in rate. It orders 49 of 53 clearly different pairs of molecules' rates rightly, but its differences are about as far off as the measured ones are large. Against 19 etch rates of Si, Ge and their compounds, each taken as one site's barrier, it's 27 kJ/mol (30%) off, and orders only 16 of 21 clear pairs rightly, so it doesn't predict selectivities. Its 22 activation energies are 30 kJ/mol (51%) too low on average. No molecule tested an oxidation, fluoride's attack on Si, or any bond of Si or Ge but Si–O, and nothing tested HfO₂, ZrO₂, a low-k film or any III–V compound but AlN. For Si–Si and Si–H bonds, ωB97M-V's barriers are 4 kJ/mol (5%) off on average against five etch rates of silicon, in baths with no oxidant. In our own tests, three new searches in place of the one, with an earlier and less thorough way of following them up, moved 102 barriers by 4 kJ/mol (6%) on average, 13 of them by over 10, and by at most 26. Converging and vibrating the structures again in a triple-zeta basis on every atom moved 21 smaller cases' barriers by 1.2 kJ/mol (1.4%) on average, and by at most 4. The forces leave out the grid's response. Adding it, on a finer grid, moved 34 structures' free energies by 0.3 kJ/mol on average (0.4% of a typical barrier), and by at most 3.", "separate_reactants": {"about": "The zero of every level is the cluster alone at 1 mol/L, and the etchant together with its waters at 1 mol/L, each in the continuum.", "cluster": {"centre": "Si2", "centre's_charge": 0.04, "centre's_neighbours": [{"atoms": "Si2–Si3", "group": "SiH₃, which leaves", "length_ang": 2.345, "bond_order": 1.0, "charge": 0.41}, {"atoms": "Si2–Si1", "group": "SiH₃", "length_ang": 2.345, "bond_order": 1.0, "charge": 0.41, "angle_from_the_leaving_atom": 110}, {"atoms": "Si2–Ge4", "group": "GeH₃", "length_ang": 2.394, "bond_order": 0.99, "charge": 0.25, "angle_from_the_leaving_atom": 110}, {"atoms": "Si2–H8", "group": "H", "length_ang": 1.491, "bond_order": 0.96, "charge": -0.1, "angle_from_the_leaving_atom": 109}], "highest_filled_eV": -9.611, "lowest_empty_eV": 1.115}, "etchant_with_its_waters": {"molecules": "F⁻ + 3 H₂O", "highest_filled_eV": -11.043, "imaginary_modes_counted_as_real_per_cm": ["44i"]}}, "mechanism": "associative: the centre takes a new group, and the bond breaks afterwards", "lowest_path_found": [{"point": "the reactants' complex", "molecules": "GeSi₃H₁₀ + F⁻ + 3 H₂O", "free_energy_at_25_C_kJ_per_mol": {"ωB97M-V": 37.0, "PBE0-D3(BJ)": 35.9, "r²SCAN-D4": 36.5, "LC-ωPBE-D3(BJ)": 37.2, "ωB97M-V in C-PCM": 48.0}, "energy_without_thermal_terms_by_ωB97M-V_kJ_per_mol": -22.2, "centre": "Si2", "centre's_charge": 0.04, "centre's_neighbours": [{"atoms": "Si2–Si4", "group": "SiH₃, which leaves", "length_ang": 2.344, "bond_order": 1.0, "charge": 0.41}, {"atoms": "Si2–Si1", "group": "SiH₃", "length_ang": 2.344, "bond_order": 1.0, "charge": 0.41, "angle_from_the_leaving_atom": 110}, {"atoms": "Si2–Ge3", "group": "GeH₃", "length_ang": 2.395, "bond_order": 0.99, "charge": 0.25, "angle_from_the_leaving_atom": 111}, {"atoms": "Si2–H12", "group": "H", "length_ang": 1.488, "bond_order": 0.96, "charge": -0.1, "angle_from_the_leaving_atom": 110}]}, {"point": "saddle 1", "what": "Between the two ends of its descents, Si2–F5 forms.", "unstable_mode_per_cm": "83i", "that_mode_mostly_changes": ["Si2–F5"], "free_energy_at_25_C_kJ_per_mol": {"ωB97M-V": 55.3, "PBE0-D3(BJ)": 61.4, "r²SCAN-D4": 55.7, "LC-ωPBE-D3(BJ)": 67.2, "ωB97M-V in C-PCM": 49.3}, "energy_without_thermal_terms_by_ωB97M-V_kJ_per_mol": -10.5, "centre": "Si2", "centre's_charge": 0.28, "centre's_neighbours": [{"atoms": "Si2–Si4", "group": "SiH₃, which leaves", "length_ang": 2.339, "bond_order": 0.98, "charge": 0.38}, {"atoms": "Si2–Si1", "group": "SiH₃", "length_ang": 2.337, "bond_order": 0.99, "charge": 0.38, "angle_from_the_leaving_atom": 118}, {"atoms": "Si2–Ge3", "group": "GeH₃", "length_ang": 2.491, "bond_order": 0.83, "charge": 0.06, "angle_from_the_leaving_atom": 94}, {"atoms": "Si2–F5", "group": "F", "length_ang": 2.094, "bond_order": 0.18, "charge": -0.67, "hydrogen_bonds_accepted": 2, "angle_from_the_leaving_atom": 87}, {"atoms": "Si2–H12", "group": "H", "length_ang": 1.485, "bond_order": 0.93, "charge": -0.12, "angle_from_the_leaving_atom": 120}]}, {"point": "intermediate 1", "what": "an adduct", "molecules": "GeSi₃H₁₀F⁻ + 3 H₂O", "free_energy_at_25_C_kJ_per_mol": {"ωB97M-V": 48.1, "PBE0-D3(BJ)": 55.0, "r²SCAN-D4": 48.8, "LC-ωPBE-D3(BJ)": 63.6, "ωB97M-V in C-PCM": 41.1}, "energy_without_thermal_terms_by_ωB97M-V_kJ_per_mol": -16.3, "centre": "Si2", "centre's_charge": 0.38, "centre's_neighbours": [{"atoms": "Si2–Si4", "group": "SiH₃, which leaves", "length_ang": 2.34, "bond_order": 0.98, "charge": 0.36}, {"atoms": "Si2–Si1", "group": "SiH₃", "length_ang": 2.339, "bond_order": 0.98, "charge": 0.36, "angle_from_the_leaving_atom": 118}, {"atoms": "Si2–Ge3", "group": "GeH₃", "length_ang": 2.555, "bond_order": 0.74, "charge": -0.0, "angle_from_the_leaving_atom": 90}, {"atoms": "Si2–F5", "group": "F", "length_ang": 1.91, "bond_order": 0.27, "charge": -0.65, "hydrogen_bonds_accepted": 2, "angle_from_the_leaving_atom": 93}, {"atoms": "Si2–H12", "group": "H", "length_ang": 1.488, "bond_order": 0.91, "charge": -0.14, "angle_from_the_leaving_atom": 121}]}, {"point": "held point 1", "what": "No lower saddle was found for this part, in which Si2–Si4 breaks. In its place this is the structure relaxed with Si2–Si4 held apart, from which DFT falls to the bonded side when it's let go.", "force_left_on_that_bond_eV_per_ang": 0.09, "free_energy_at_25_C_kJ_per_mol": {"ωB97M-V": 104.6, "PBE0-D3(BJ)": 115.8, "r²SCAN-D4": 112.2, "LC-ωPBE-D3(BJ)": 128.5, "ωB97M-V in C-PCM": 103.4}, "energy_without_thermal_terms_by_ωB97M-V_kJ_per_mol": 48.2, "centre": "Si2", "centre's_charge": 0.76, "centre's_neighbours": [{"atoms": "Si2–Si4", "group": "SiH₃, which leaves", "length_ang": 4.217, "bond_order": 0, "charge": -0.3}, {"atoms": "Si2–Si1", "group": "SiH₃", "length_ang": 2.359, "bond_order": 0.97, "charge": 0.36, "angle_from_the_leaving_atom": 70}, {"atoms": "Si2–Ge3", "group": "GeH₃", "length_ang": 2.394, "bond_order": 0.97, "charge": 0.21, "angle_from_the_leaving_atom": 74}, {"atoms": "Si2–F5", "group": "F", "length_ang": 1.656, "bond_order": 0.58, "charge": -0.6, "hydrogen_bonds_accepted": 0, "angle_from_the_leaving_atom": 175}, {"atoms": "Si2–H12", "group": "H", "length_ang": 1.481, "bond_order": 0.92, "charge": -0.15, "angle_from_the_leaving_atom": 81}]}, {"point": "intermediate 2", "what": "an intermediate with the bond broken and a new group on the centre", "molecules": "GeSi₂H₇F + SiH₃⁻ + 3 H₂O", "free_energy_at_25_C_kJ_per_mol": {"ωB97M-V": 101.9, "PBE0-D3(BJ)": 116.0, "r²SCAN-D4": 109.6, "LC-ωPBE-D3(BJ)": 129.0, "ωB97M-V in C-PCM": 94.7}, "energy_without_thermal_terms_by_ωB97M-V_kJ_per_mol": 39.5, "centre": "Si2", "centre's_charge": 0.76, "centre's_neighbours": [{"atoms": "Si2–Si4", "group": "SiH₃, which leaves", "length_ang": 4.532, "bond_order": 0, "charge": -0.29}, {"atoms": "Si2–Si1", "group": "SiH₃", "length_ang": 2.342, "bond_order": 0.97, "charge": 0.38, "angle_from_the_leaving_atom": 119}, {"atoms": "Si2–Ge3", "group": "GeH₃", "length_ang": 2.392, "bond_order": 0.96, "charge": 0.2, "angle_from_the_leaving_atom": 82}, {"atoms": "Si2–F5", "group": "F", "length_ang": 1.683, "bond_order": 0.52, "charge": -0.63, "hydrogen_bonds_accepted": 0, "angle_from_the_leaving_atom": 131}, {"atoms": "Si2–H12", "group": "H", "length_ang": 1.48, "bond_order": 0.92, "charge": -0.15, "angle_from_the_leaving_atom": 40}], "imaginary_modes_counted_as_real_per_cm": ["26i"]}, {"point": "saddle 2", "what": "Between the two ends of its descents, Si2–O6 forms and H19 moves from O6 to Si4.", "unstable_mode_per_cm": "859i", "that_mode_mostly_changes": ["O6–H19", "Si4–H19"], "free_energy_at_25_C_kJ_per_mol": {"ωB97M-V": 110.8, "PBE0-D3(BJ)": 121.4, "r²SCAN-D4": 111.9, "LC-ωPBE-D3(BJ)": 131.9, "ωB97M-V in C-PCM": 105.3}, "energy_without_thermal_terms_by_ωB97M-V_kJ_per_mol": 57.3, "centre": "Si2", "centre's_charge": 0.77, "centre's_neighbours": [{"atoms": "Si2–Si4", "group": "SiH₃, which leaves", "length_ang": 4.571, "bond_order": 0, "charge": -0.07}, {"atoms": "Si2–Si1", "group": "SiH₃", "length_ang": 2.349, "bond_order": 0.97, "charge": 0.35, "angle_from_the_leaving_atom": 65}, {"atoms": "Si2–Ge3", "group": "GeH₃", "length_ang": 2.395, "bond_order": 0.96, "charge": 0.19, "angle_from_the_leaving_atom": 73}, {"atoms": "Si2–F5", "group": "F", "length_ang": 1.725, "bond_order": 0.46, "charge": -0.66, "hydrogen_bonds_accepted": 0, "angle_from_the_leaving_atom": 148}, {"atoms": "Si2–O6", "group": "OH₂", "length_ang": 2.154, "bond_order": 0.28, "charge": -0.75, "hydrogen_bonds_accepted": 1, "angle_from_the_leaving_atom": 36}, {"atoms": "Si2–H12", "group": "H", "length_ang": 1.482, "bond_order": 0.92, "charge": -0.16, "angle_from_the_leaving_atom": 117}], "other_changing_bonds": [{"atoms": "Si4–H19", "length_ang": 1.911, "bond_order": 0.47}, {"atoms": "O6–H19", "length_ang": 1.175, "bond_order": 0.46}], "other_imaginary_modes_counted_as_real_per_cm": ["5i"]}, {"point": "the products' complex", "molecules": "GeSi₂H₈OF⁻ + SiH₄ + 2 H₂O", "free_energy_at_25_C_kJ_per_mol": {"ωB97M-V": -23.2, "PBE0-D3(BJ)": 5.1, "r²SCAN-D4": -13.3, "LC-ωPBE-D3(BJ)": 5.0, "ωB97M-V in C-PCM": -29.3}, "energy_without_thermal_terms_by_ωB97M-V_kJ_per_mol": -82.8, "centre": "Si2", "centre's_charge": 1.0, "centre's_neighbours": [{"atoms": "Si2–Si4", "group": "SiH₄, which leaves", "length_ang": 4.869, "bond_order": 0, "charge": 0.57}, {"atoms": "Si2–Si1", "group": "SiH₃", "length_ang": 2.348, "bond_order": 0.93, "charge": 0.29}, {"atoms": "Si2–Ge3", "group": "GeH₃", "length_ang": 2.597, "bond_order": 0.68, "charge": -0.07}, {"atoms": "Si2–F5", "group": "F", "length_ang": 1.767, "bond_order": 0.4, "charge": -0.65, "hydrogen_bonds_accepted": 1}, {"atoms": "Si2–O7", "group": "OH", "length_ang": 1.707, "bond_order": 0.67, "charge": -0.87, "hydrogen_bonds_accepted": 1}, {"atoms": "Si2–H12", "group": "H", "length_ang": 1.49, "bond_order": 0.86, "charge": -0.2}]}], "barrier": {"at_25_C_kJ_per_mol": {"ωB97M-V": 110.8, "PBE0-D3(BJ)": 121.4, "r²SCAN-D4": 112.2, "LC-ωPBE-D3(BJ)": 131.9, "ωB97M-V in C-PCM": 105.3}, "range_over_the_methods_kJ_per_mol": 26.6, "that_range_as_percent_of_ωB97M-V's_barrier": 24, "by_ωB97M-V_it_runs": "from the separate reactants to saddle 2", "its_parts_by_ωB97M-V_kJ_per_mol": {"energy_in_a_vacuum": -27.8, "the_continuum": 85.1, "zero_point_energy": -3.7, "thermal_enthalpy": -2.4, "minus_T_times_entropy": 59.6}, "the_same_rise_by_the_structures'_B3LYP-D4_kJ_per_mol": 133.1}, "rates": [{"celsius": 25, "barrier_by_ωB97M-V_kJ_per_mol": 110.8, "log10_of_the_rate_per_second_with_1_mol_per_L_of_etchant": {"ωB97M-V": -6.6, "PBE0-D3(BJ)": -8.5, "r²SCAN-D4": -6.9, "LC-ωPBE-D3(BJ)": -10.3, "ωB97M-V in C-PCM": -5.7}, "log10_of_the_dilute_rate_constant_from_the_separate_reactants_by_ωB97M-V_L_per_mol_s": -6.6}, {"celsius": 80, "barrier_by_ωB97M-V_kJ_per_mol": 121.2, "log10_of_the_rate_per_second_with_1_mol_per_L_of_etchant": {"ωB97M-V": -5.1, "PBE0-D3(BJ)": -6.6, "r²SCAN-D4": -5.2, "LC-ωPBE-D3(BJ)": -8.2, "ωB97M-V in C-PCM": -4.3}}], "another_path": {"mechanism": "associative: the centre takes a new group, and the bond breaks afterwards", "points": ["the reactants' complex", "saddle 1", "intermediate 1", {"point": "saddle 3", "what": "Between the two ends of its descents, Si2–Si4 breaks and H21 moves from O7 to Si4.", "unstable_mode_per_cm": "1360i", "that_mode_mostly_changes": ["O7–H21", "Si4–H21"], "free_energy_at_25_C_kJ_per_mol": {"ωB97M-V": 127.0, "PBE0-D3(BJ)": 134.5, "r²SCAN-D4": 121.0, "LC-ωPBE-D3(BJ)": 144.4, "ωB97M-V in C-PCM": 127.5}, "energy_without_thermal_terms_by_ωB97M-V_kJ_per_mol": 88.8, "centre": "Si2", "centre's_charge": 0.75, "centre's_neighbours": [{"atoms": "Si2–Si4", "group": "SiH₃, which leaves", "length_ang": 3.778, "bond_order": 0, "charge": 0.05}, {"atoms": "Si2–Si1", "group": "SiH₃", "length_ang": 2.354, "bond_order": 0.97, "charge": 0.37, "angle_from_the_leaving_atom": 83}, {"atoms": "Si2–Ge3", "group": "GeH₃", "length_ang": 2.396, "bond_order": 0.97, "charge": 0.21, "angle_from_the_leaving_atom": 92}, {"atoms": "Si2–F5", "group": "F", "length_ang": 1.657, "bond_order": 0.59, "charge": -0.6, "hydrogen_bonds_accepted": 0, "angle_from_the_leaving_atom": 155}, {"atoms": "Si2–H12", "group": "H", "length_ang": 1.484, "bond_order": 0.91, "charge": -0.14, "angle_from_the_leaving_atom": 51}], "other_changing_bonds": [{"atoms": "Si4–H21", "length_ang": 1.798, "bond_order": 0.62}, {"atoms": "O7–H21", "length_ang": 1.31, "bond_order": 0.34}]}, "the products' complex"], "barrier_at_25_C_kJ_per_mol": {"ωB97M-V": 127.0, "PBE0-D3(BJ)": 134.5, "r²SCAN-D4": 121.0, "LC-ωPBE-D3(BJ)": 144.4, "ωB97M-V in C-PCM": 127.5}}, "net_reaction": {"about": "That bond's reaction with the neutral reagent, between separate molecules in the continuum with no explicit water, each at 1 mol/L but for water, which is pure. Against eight measured equilibria, ωB97M-V's net reactions are 28 kJ/mol (109%) too favourable for the four in which HF replaces a borate's OH, and 6 (47%) off on average for the rest. Against the NBS tables (Wagman et al., J. Phys. Chem. Ref. Data 11, Suppl. 2, 1982), ωB97M-V in SMD hydrates a lone HF 14 kJ/mol (43%) too weakly, and a water 4 kJ/mol (16%) too strongly, which by itself makes the side with HF too high.", "smiles": "F + [SiH3][SiH]([SiH3])[GeH3] >> F[SiH]([SiH3])[GeH3] + [SiH4]", "free_energy_at_25_C_kJ_per_mol": {"ωB97M-V": -94.2, "PBE0-D3(BJ)": -70.1, "r²SCAN-D4": -86.8, "LC-ωPBE-D3(BJ)": -78.1, "CCSD(T)": -86.5, "ωB97M-V in C-PCM": -94.7}, "energy_without_thermal_terms_by_ωB97M-V_kJ_per_mol": -85.6}, "other_saddles_or_held_points": {"about": "These are the structures' own B3LYP-D4 energies, with no thermal terms, above the reactants' complex. None is on the paths above.", "list": [{"between": ["the products' complex", "an intermediate with the bond broken and a new group on the centre"], "is_a_saddle": true, "energy_kJ_per_mol": 97.8, "changing_bonds_ang": ["Si–H 1.89", "O–H 1.20"]}, {"between": ["intermediate 2", "an intermediate with the bond broken and a new group on the centre"], "is_a_saddle": false, "energy_kJ_per_mol": 98.4, "changing_bonds_ang": ["Si–O 3.37"]}]}, "starts_in_the_search": 8651, "series": ["SiH–SiH₃, with SiH₃ or GeH₃ on the centre, in which what changes is the number of GeH₃ groups on the centre", "SiH(GeH₃)(SiH₃)–SiH₃ with each etchant"], "structures_ang": {"the separate cluster": ["Si 1.627 1.515 -0.111", "Si -0.474 0.474 -0.096", "Si -0.843 -0.536 1.988", "Ge -0.568 -1.183 -1.822", "H 1.716 2.557 0.947", "H 2.687 0.503 0.139", "H 1.893 2.158 -1.426", "H -1.531 1.496 -0.341", "H -0.797 0.468 3.085", "H -2.167 -1.211 2.024", "H 0.210 -1.555 2.241", "H 0.528 -2.243 -1.591", "H -0.344 -0.548 -3.210", "H -1.937 -1.895 -1.826"], "the reactants' complex": ["Si -0.598 3.411 0.346", "Si -0.360 1.088 0.137", "Ge -0.967 0.451 -2.091", "Si -1.735 0.013 1.701", "F 1.916 -2.398 0.212", "O 2.844 -0.985 -1.755", "O 1.756 -1.363 2.577", "O -0.349 -3.330 -0.625", "H 0.230 4.125 -0.662", "H -2.021 3.787 0.131", "H -0.191 3.876 1.699", "H 1.061 0.721 0.384", "H -1.469 -1.007 -2.155", "H -2.100 1.359 -2.614", "H 0.241 0.583 -3.042", "H -3.147 0.419 1.469", "H -1.364 0.398 3.089", "H -1.645 -1.464 1.576", "H 2.095 -0.481 -2.106", "H 2.467 -1.512 -0.995", "H 1.778 -0.404 2.450", "H 1.818 -1.742 1.654", "H 0.520 -2.958 -0.302", "H -0.779 -2.589 -1.077"], "saddle 1": ["Si 2.691 0.348 -0.141", "Si 0.510 0.783 -0.857", "Ge 0.930 3.212 -1.220", "Si -1.139 1.139 0.764", "F 0.097 -1.262 -0.685", "O 0.446 -2.504 1.611", "O -2.243 -3.367 1.407", "O -2.358 -2.114 -1.124", "H 3.677 0.882 -1.125", "H 3.024 -1.083 0.091", "H 2.922 1.077 1.138", "H 0.120 0.532 -2.268", "H 1.670 3.955 -0.066", "H -0.360 4.067 -1.431", "H 1.791 3.535 -2.481", "H -1.433 -0.026 1.640", "H -0.742 2.274 1.645", "H -2.417 1.532 0.103", "H 0.546 -1.819 2.288", "H 0.363 -2.005 0.757", "H -1.312 -3.112 1.594", "H -2.409 -2.955 0.530", "H -1.441 -1.752 -1.013", "H -2.933 -1.335 -1.159"], "intermediate 1": ["Si -0.797 -0.710 2.618", "Si 0.144 -1.156 0.524", "Ge 2.051 -2.432 1.648", "Si 1.690 0.380 -0.326", "F -1.319 -0.322 -0.376", "O -1.203 0.237 -2.993", "O -1.293 2.969 -2.654", "O -1.824 2.345 0.064", "H -1.200 -1.979 3.290", "H 0.228 -0.069 3.490", "H -1.994 0.179 2.614", "H -0.203 -2.390 -0.231", "H 1.602 -3.598 2.594", "H 3.065 -1.650 2.550", "H 2.999 -3.172 0.644", "H 2.372 1.053 0.815", "H 1.137 1.450 -1.202", "H 2.749 -0.319 -1.109", "H -1.985 -0.131 -3.431", "H -1.280 -0.040 -2.049", "H -1.242 2.004 -2.862", "H -0.387 3.294 -2.762", "H -1.669 1.381 -0.017", "H -1.640 2.678 -0.840"], "held point 1": ["Si 0.147 -0.177 2.777", "Si 1.556 -0.529 0.919", "Ge 2.410 1.467 -0.090", "Si -1.809 1.737 -0.233", "F 2.885 -1.328 1.498", "O 0.058 0.146 -2.723", "O -0.404 -2.625 -2.304", "O -2.121 -1.640 -0.412", "H -1.246 -0.608 2.502", "H 0.151 1.250 3.185", "H 0.677 -0.986 3.911", "H 0.965 -1.465 -0.065", "H 3.374 2.139 0.912", "H 3.201 1.139 -1.373", "H 1.293 2.466 -0.431", "H -1.314 2.383 1.052", "H -1.521 2.908 -1.167", "H -3.298 2.006 -0.032", "H -0.034 -0.829 -2.653", "H -0.460 0.479 -1.955", "H -1.014 -2.356 -1.572", "H 0.380 -2.972 -1.854", "H -1.909 -0.665 -0.390", "H -1.970 -1.940 0.498"], "intermediate 2": ["Si -0.936 3.044 1.147", "Si -0.249 1.972 -0.819", "Ge -1.585 0.145 -1.594", "Si 2.894 -1.281 -0.528", "F -0.547 3.131 -2.002", "O 0.363 0.385 0.985", "O 0.281 -3.163 0.589", "O -1.486 -1.490 1.842", "H -1.660 4.310 0.841", "H 0.227 3.387 2.008", "H -1.855 2.173 1.925", "H 1.211 1.794 -0.985", "H -2.753 -0.134 -0.623", "H -2.203 0.474 -2.974", "H -0.771 -1.156 -1.735", "H 3.777 -0.067 -0.256", "H 3.988 -2.340 -0.429", "H 2.866 -1.165 -2.049", "H 1.042 -0.236 0.611", "H -0.933 -2.171 1.382", "H -0.066 -3.515 -0.246", "H 0.995 -2.524 0.310", "H -2.257 -1.366 1.267", "H -0.345 -0.209 1.332"], "saddle 2": ["Si -2.217 -0.862 -1.973", "Si -2.014 0.865 -0.394", "Ge -0.079 2.272 -0.498", "Si 1.608 -1.905 -0.718", "F -3.077 1.987 -1.160", "O -0.739 -0.486 0.696", "O 3.154 -0.102 2.238", "O 0.553 0.724 2.801", "H -0.973 -0.972 -2.782", "H -3.343 -0.624 -2.922", "H -2.445 -2.183 -1.325", "H -2.796 0.792 0.863", "H 1.226 1.476 -0.712", "H -0.199 3.294 -1.654", "H 0.104 3.093 0.802", "H 2.026 -1.371 -2.072", "H 2.956 -1.865 -0.012", "H 1.542 -3.388 -1.025", "H 0.143 -1.039 0.151", "H 0.485 1.676 2.628", "H 0.055 0.303 2.056", "H 3.049 -0.685 1.467", "H 2.238 0.203 2.439", "H -1.255 -1.202 1.104"], "the products' complex": ["Si 0.298 0.695 -2.290", "Si 1.337 -0.867 -0.878", "Ge -0.789 -2.346 -1.064", "Si -2.668 0.082 1.725", "F 2.816 0.089 -0.736", "O 2.641 2.705 0.144", "O 1.190 -0.759 0.820", "O 0.695 1.729 1.925", "H -0.813 1.369 -1.560", "H -0.324 -0.016 -3.445", "H 1.158 1.776 -2.857", "H 2.102 -1.998 -1.474", "H -2.222 -1.703 -1.014", "H -0.945 -3.505 -0.013", "H -0.848 -3.136 -2.420", "H -3.966 -0.588 1.468", "H -1.626 -0.945 1.967", "H -2.298 0.913 0.557", "H 1.964 2.512 0.830", "H -2.796 0.943 2.927", "H 0.470 -1.290 1.191", "H 0.868 0.820 1.583", "H 2.806 1.821 -0.241", "H 0.952 1.698 2.858"], "saddle 3": ["Si -0.398 0.713 2.207", "Si 1.702 0.978 1.178", "Ge 1.822 1.831 -1.058", "Si 1.040 -2.541 -0.027", "F 2.458 2.124 2.105", "O -3.282 -1.784 -0.558", "O -1.009 -0.649 -1.388", "O -2.091 1.759 -0.947", "H -1.075 2.035 2.259", "H -0.166 0.253 3.603", "H -1.267 -0.264 1.516", "H 2.551 -0.231 1.321", "H 3.186 2.541 -1.210", "H 0.716 2.870 -1.323", "H 1.729 0.715 -2.110", "H 1.063 -2.619 1.481", "H 2.510 -2.468 -0.363", "H 0.708 -3.968 -0.403", "H -3.821 -1.046 -0.238", "H -2.440 -1.355 -0.892", "H -0.093 -1.374 -0.795", "H -0.839 -0.796 -2.331", "H -1.361 2.394 -0.907", "H -1.646 0.879 -1.120"]}, "run_times": ["search by a learned potential (OrbMol-v2) plus a model of solvation (24 atoms): 526 s on 32 vCPUs (AMD EPYC).", "convergence of saddles, with the descents to their ends, by B3LYP-D4 in C-PCM water, in PySCF, 9 runs (24 atoms): 474 to 1,764 s each on 8 vCPUs (AMD EPYC, Intel Xeon).", "relaxation of the lowest candidates by B3LYP-D4 in C-PCM water, in PySCF, 4 runs (24 atoms): 308 to 490 s each on 8 vCPUs (AMD EPYC, Intel Xeon).", "vibrations by B3LYP-D4 in C-PCM water, in PySCF, 9 runs (14 to 24 atoms): 124 to 732 s each on 16 vCPUs (AMD EPYC).", "def2-TZVPD single points in PySCF, in four functionals in SMD water, and in ωB97M-V also in C-PCM and a vacuum, 15 runs (2 to 24 atoms): 11 to 796 s each on 4 vCPUs (AMD EPYC, Intel Xeon).", "search by a learned potential (OrbMol-v2) plus a model of solvation, 3 runs (10 to 14 atoms): 14 to 170 s each on 16 vCPUs (AMD EPYC, Intel Xeon).", "relaxation of the lowest candidates by B3LYP-D4 in C-PCM water, in PySCF, 5 runs (2 to 14 atoms): 12 to 149 s each on 4 vCPUs (AMD EPYC, Intel Xeon).", "vibrations by B3LYP-D4 in C-PCM water, in PySCF, 4 runs (2 to 11 atoms): 7 to 222 s each on 4 vCPUs (AMD EPYC, Intel Xeon).", "search by a learned potential (OrbMol-v2) plus a model of solvation, 2 runs (2 to 5 atoms): 11 to 16 s each on 4 vCPUs (AMD EPYC)."]}